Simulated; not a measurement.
{"step": "CH3CH* + O* → CH2CH* + OH*", "face": "Pt(111)", "about": "Part of a network of reactions for the thermal atomic layer deposition of Pt on itself. The slab was cut from the crystal at rev-vdW-DF2's lattice (a = 3.954 Å), and is 6.8 Å thick, with its lowest 50% of atoms held. In rev-vdW-DF2's tests of this slab with Cl, CO and an adatom, a finer k-mesh than the energies' moved an energy of adsorption by up to 0.02 eV (1.5%), a wider cell (where the site was the same) by 0.03 eV (1.7%), and more held layers by 0.04 eV (2.7%), where the percentages are of those energies' mean size.", "method": "Plane-wave PAW DFT in our DFT code. rev-vdW-DF2 made the structures and vibrations, from starts that learned potentials proposed, and r²SCAN+rVV10, optB88-vdW and RPBE are single points on those structures. optB88-vdW is close kin to rev-vdW-DF2, so their agreement shows little, and RPBE has no dispersion, so it binds large fragments too weakly. A star marks what is adsorbed. Each fragment is alone in its cell on a clean face, where a film that grows is crowded and rough. Energies are electronic, with no zero-point energy unless they say so. The slab is Pt76, with its lowest 38 atoms held, in a cell of 1.29 nm² by 25 Å, with a dipole correction. Its k-mesh is 2×2 shifted for structures and 3×3 shifted for energies, which are extrapolated from a Gaussian smearing of 0.2 eV. Each energy had a search for lower electronic states. rev-vdW-DF2's also tested for a magnet, and the other methods have spin only where it found one. Wavenumbers are with the slab held still, so by the reduced mass the stretch of a bond to one of its atoms is too low, by up to about half where that atom is much the lighter. Reactants and products are each at their lowest found, and apart, from runs that aren't among those timed here. Atoms count as bonded within 1.22 times the sum of their covalent radii plus 0.1 Å, and hollows of different stacking aren't told apart.", "search": "The learned potential PET-MAD began 18 scans and 40 guesses with the bonds half made, and refined the lowest, which it also tried at 24 other places. Another learned potential climbed from 32 copies of the lowest tops. DFT tried 2 of the lowest paths, and a lower one may exist. Moves between sites and conformers are taken to be faster than the step. One calculator jumped between all these structures, which is the likely cause of any warning on its trajectory's energy.", "known_errors": ["Against 15 barriers of small molecules on Ru, Rh, Ir and NiAl, derived from measurements (three are those of functionals that match molecular beams, one of them RPBE), the mean absolute error was 0.41 eV (46% of the mean size) in rev-vdW-DF2, 0.50 (55%) in r²SCAN+rVV10, 0.35 (39%) in optB88-vdW and 0.16 (18%) in RPBE. On average rev-vdW-DF2 put the 7 from the gas 0.56 eV (77%) too low, the 5 splittings on the surface 0.29 eV (31%) too low and the 3 recombinations 0.28 eV (22%) too high. In rev-vdW-DF2, 29 differences between them of over 0.2 eV (0.87 on average) were 58% off, and 86% had the right sign. So rev-vdW-DF2 missed our pass mark (0.2 eV and 25%, with differences under 50% off and 85% right in sign). RPBE met it. Trends between faces are barely tested. No measured case had a halogen, a precursor or a large ligand, or was on Mo or a silicide.", "A random 162 steps were searched again on PET-MAD alone, about three times as hard and from another seed. In rev-vdW-DF2 its top was over 0.1 eV lower (about 14% of a typical barrier) in 24, and that much higher in 11. Only 10 of the lower ones were converged saddles that lead to the products, and those were at most 0.5 eV lower.", "As a test of the program alone, VASP made r²SCAN+rVV10 single points on the same structures for 1099 steps of smaller fragments without spin. Its barriers differed from our DFT code's by a mean 0.004 eV (0.6% of their mean size), and by at most 0.03."], "outcome": "The top is a saddle that was converged on DFT's forces, with a negative curvature along its mode. DFT relaxations from its two sides gave the structures before and after it. Those could stop at 0.05 eV/Å, so either may be a shelf and no true minimum.", "top_above_the_reactants_eV": {"rev-vdW-DF2": 1.09, "r²SCAN+rVV10": 1.16, "optB88-vdW": 1.11, "RPBE": 1.16, "range": "0.07 eV, 6% of their mean size (0.07 eV without RPBE)"}, "reaction_energy_eV": {"rev-vdW-DF2": -0.21, "r²SCAN+rVV10": -0.21, "optB88-vdW": -0.16, "RPBE": -0.14, "range": "0.07 eV, 39% of their mean size (0.05 eV without RPBE)", "signs": "agree"}, "rates": {"about": "By transition-state theory, at kT/h over the highest in free energy of the top and the two sides, with no tunnelling, diffusion or count of equivalent paths. Where two fragments meet, a constant is per site, and is to be multiplied by both coverages. The adsorbate's atoms vibrate harmonically on a rigid slab, with imaginary modes and those under 50 cm⁻¹ raised to that, which understates the entropy of what is loosely bound.", "°C": [200, 300, 400], "forward": {"rev-vdW-DF2_zero_point_change_to_the_top_eV": -0.13, "rev-vdW-DF2_prefactor_over_the_top_at_300_°C_per_s": "6.5e+12", "log10_rate_constant_per_s": {"rev-vdW-DF2": [2.5, 4.4, 5.7], "r²SCAN+rVV10": [1.8, 3.8, 5.1], "optB88-vdW": [2.3, 4.2, 5.5], "RPBE": [1.8, 3.8, 5.2], "range": [0.7, 0.6, 0.6], "range_without_RPBE": [0.7, 0.6, 0.6]}}, "backward": {"rev-vdW-DF2_zero_point_change_to_the_top_eV": -0.13, "rev-vdW-DF2_prefactor_over_the_top_at_300_°C_per_s": "1.5e+13", "log10_rate_constant_per_s": {"rev-vdW-DF2": [0.6, 2.9, 4.4], "r²SCAN+rVV10": [-0.2, 2.2, 3.9], "optB88-vdW": [1.0, 3.1, 4.7], "RPBE": [0.6, 2.9, 4.4], "range": [1.2, 0.9, 0.8], "range_without_RPBE": [1.2, 0.9, 0.8]}}}, "in_rev-vdW-DF2": {"apart": {"CH3CH*": "C to 2 Pt", "O*": "O to 3 Pt", "CH2CH*": "C to 2 Pt; C to 1 Pt", "OH*": "O to 2 Pt"}, "along_the_path": {"before": {"eV_against_the_top_on_the_structures_mesh": -0.51, "parting_C3–H5_Å": 1.11, "forming_H5–O7_Å": 2.84, "bonded": "C to 1 Pt; O to 3 Pt"}, "top": {"eV_against_the_top_on_the_structures_mesh": 0.0, "parting_C3–H5_Å": 1.37, "forming_H5–O7_Å": 1.28, "bonded": "C to 1 Pt; O to 3 Pt"}, "after": {"eV_against_the_top_on_the_structures_mesh": -0.48, "parting_C3–H5_Å": 2.2, "forming_H5–O7_Å": 0.99, "bonded": "C to 1 Pt; O to 2 Pt"}}, "at_the_top": {"bonds_to_the_slab_Å": {"C1–Pt(s)": [1.94], "O7–Pt(s)": [2.1, 2.13, 2.21]}, "own_bonds_Å": {"C1–H2": 1.1, "C1–C3": 1.39, "C3–H4": 1.1, "C3–H5": 1.37, "C3–H6": 1.1}, "bader_charge_e": -0.46, "bader_charges_e": {"C1": -0.07, "H2": 0.07, "C3": -0.15, "H4": 0.07, "H5": 0.4, "H6": 0.04, "O7": -0.83}, "work_function_eV": {"clean": 5.95, "with_it": 5.36}, "d_band_centre_of_the_bonded_atoms_when_clean_eV": -2.18, "largest_move_of_a_slab_atom_Å": 0.19, "wavenumbers_cm-1": "1263i 113 147 233 300 338 373 530 553 631 794 932 973 1163 1201 1264 1310 1445 2972 3001 3063", "structure_Å": "C1 0.00 0.00 2.09; H2 -0.33 -0.96 2.51; C3 0.79 0.83 2.88; H4 0.83 1.90 2.66; H5 1.96 0.59 2.23; H6 0.89 0.56 3.94; O7 2.79 0.55 1.25; Pt(s) -0.37 0.21 0.19; Pt(s) 2.20 -1.03 0.01; Pt(s) 1.87 1.97 -0.04; Pt(s) 4.61 0.77 0.03"}}, "run_times": ["a search for a fragment's poses with the learned potential PET-MAD (82 atoms): 253 s on 16 vCPUs (Intel Xeon).", "a search for a step's saddles with the learned potential PET-MAD (83 atoms): 1,834 s on 16 vCPUs (AMD EPYC).", "rev-vdW-DF2 search for a saddle and its ends in our DFT code, with the learned potential PET-MAD choosing the steps (83 atoms): 684 s on 16 vCPUs (AMD EPYC).", "rev-vdW-DF2 relaxation of a slab in our DFT code (76 atoms): 85 s on 16 vCPUs (Intel Xeon).", "rev-vdW-DF2 single point on a slab in our DFT code, with a search for lower electronic states, 3 runs (76 to 83 atoms): 26 to 954 s each on 16 vCPUs (AMD EPYC, Intel Xeon).", "r²SCAN+rVV10 single point on a slab in our DFT code, with a search for lower electronic states, 2 runs (76 to 83 atoms): 201 to 605 s each on 16 vCPUs (AMD EPYC, Intel Xeon).", "optB88-vdW single point on a slab in our DFT code, with a search for lower electronic states, 2 runs (76 to 83 atoms): 78 to 106 s each on 16 vCPUs (AMD EPYC).", "RPBE single point on a slab in our DFT code, with a search for lower electronic states, 2 runs (76 to 83 atoms): 63 to 88 s each on 16 vCPUs (AMD EPYC, Intel Xeon).", "searches for saddles and their ends with a learned potential, and not DFT (83 atoms): 15 s on one shared H100.", "rev-vdW-DF2 force constants of an adsorbate by finite differences in our DFT code, 2 runs (83 atoms): 567 to 1,019 s each on 16 vCPUs (AMD EPYC)."]}